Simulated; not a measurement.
{"material": "amorphous Ta₇₈Zr₂₂ oxide", "family": "optical oxide films and glasses", "design": {"base": "Ta", "second": "Zr", "second_percent": 22, "third": null, "third_percent": 0, "fourth": null, "fourth_percent": 0}, "nominal_atomic_percent": {"O": 70.5, "Ta": 23.01, "Zr": 6.49}, "method": "One cell of this glass, which learned potentials quenched from the melt and DFT then relaxed. One cell's values scatter about the glass's. Springs kept the hot anions from pairing. So fast a quench leaves more disorder than a real glass has, and the composition may really crystallise or unmix. VASP then calculated the cells in r²SCAN+rVV10 at one k-point, without spin. A cell counts as relaxed if no force is over 0.15 eV/Å. A learned potential proposes how the ions follow a strain or a field, and directions in which it slides are pinned. That can leave one cell's modulus a fifth too high. The moduli are Voigt's averages, an upper bound. Neighbours are counted within 1.32 times the cation's usual distance to its three nearest anions, and their means are over the cations. The mean bond length averages each kind of bond's median. The formation energy is from the elements' crystals and molecules, whose runs had their own cutoff and k-meshes, with no correction. The electrons' responses are plain r²SCAN's. The spectrum is of independent electrons on a finer mesh, with the empty bands raised by HSE06's shift. Tauc's line is fitted where α is 30,000 to 200,000 per cm, and no gap is given where it ends well below the cells' lowest transitions. The index is at 633 nm, from ε∞ in a finite field, with that spectrum's dispersion.", "check_against_measurements": {"summary": "Against measurements on dense films and bulk glasses of oxides and oxynitrides, this method's mean error, and its root-mean-square error in a change, were: density 1% low and 5% (45 cases); Young's modulus 18% low and 21% (29 cases); index 1% high and 3% (34 cases); dielectric constant κ 3% low and 37% (76 cases); Tauc gap 13% low and 23% (31 cases, and 1 with no value). Over amorphous materials of all sorts, they were 1% high and 2% for 50 bond lengths, and 1% high and 13% for 53 coordination numbers. No formation energy or thermal conductivity was compared.", "properties": {"density": {"bar": "met", "least_change_taken_as_resolved": "12%"}, "Young's modulus": {"bar": "missed, with an error in a change of 21% (23% among films), against a bar of 11% and 64% for predicting no change", "least_change_taken_as_resolved": "26%"}, "refractive index": {"bar": "missed, with an error in a change of 4.1% among films, against a bar of 3.5% and 19% for predicting no change", "least_change_taken_as_resolved": "7%"}, "dielectric constant κ": {"bar": "missed, with an error in a change of 37% (45% among films), against a bar of 15% and 90% for predicting no change", "least_change_taken_as_resolved": "57%"}, "Tauc gap": {"bar": "missed, with an error in a change of 23%, against a bar of 9% and 39% for predicting no change", "least_change_taken_as_resolved": "26%"}, "mean bond length": {"bar": "missed, with an error in a change of 2.7% among films, against a bar of 2% and 22% for predicting no change", "least_change_taken_as_resolved": "4%"}, "mean coordination number": {"bar": "missed, with an error in a change of 13% (15% among films), against a bar of 10% and 69% for predicting no change", "least_change_taken_as_resolved": "17%"}}}, "atoms_in_the_cell": {"O": 69, "Ta": 22, "Zr": 7}, "density_g_per_cm3": 6.865, "youngs_modulus_gpa": 77.127, "mean_coordination": 5.793, "mean_bond_length_angstrom": 2.008, "formation_energy_ev_per_atom": -3.143, "static_dielectric_constant": 18.019, "refractive_index": 2.075, "tauc_gap_ev": 4.733, "bulk_modulus_gpa": 76.017, "shear_modulus_gpa": 28.975, "electronic_dielectric_constant": 4.136, "hse06_gap_between_levels_at_gamma_ev": 4.841, "failures": [], "structure_from_the_learned_potential": {"cubic_cell_side_angstrom": 11.169, "positions_angstrom": {"O": [[0.421, 1.824, 4.705], [7.209, 0.978, 8.273], [1.927, 1.585, 9.483], [2.89, 0.149, 3.459], [6.868, 0.314, 4.16], [9.129, 2.924, 6.674], [6.663, 3.865, 2.519], [11.136, 1.509, 7.599], [10.236, 7.925, 9.315], [0.565, 3.895, 6.52], [4.13, 1.226, 0.369], [8.722, 10.946, 6.504], [7.79, 3.989, 8.903], [9.856, 5.193, 5.613], [1.357, 7.756, 10.662], [1.252, 6.29, 8.016], [1.104, 9.44, 8.568], [9.998, 5.614, 8.108], [2.922, 3.279, 7.639], [5.271, 1.385, 2.543], [6.579, 10.262, 1.734], [0.622, 4.055, 9.476], [6.358, 9.24, 7.822], [9.315, 2.047, 9.53], [8.789, 2.666, 4.162], [10.541, 0.29, 0.267], [3.959, 10.283, 8.776], [10.364, 8.573, 0.599], [7.368, 5.682, 6.416], [6.508, 7.78, 2.306], [3.949, 4.866, 5.229], [2.268, 11.101, 6.708], [4.889, 9.966, 3.867], [5.013, 8.114, 10.08], [8.623, 8.137, 6.871], [5.227, 6.55, 7.68], [3.356, 6.346, 9.672], [4.175, 8.931, 1.348], [6.119, 6.131, 0.238], [9.912, 3.407, 1.06], [4.79, 1.415, 8.939], [3.246, 1.722, 5.195], [0.021, 10.522, 5.729], [0.541, 5.692, 0.748], [3.024, 8.255, 7.352], [1.964, 9.494, 4.806], [5.759, 10.531, 10.672], [6.884, 1.948, 10.782], [8.883, 9.282, 4.185], [8.374, 5.709, 2.214], [9.823, 10.597, 8.968], [2.224, 10.232, 10.658], [6.462, 8.133, 5.2], [5.155, 0.185, 6.263], [10.86, 4.212, 3.406], [5.201, 4.225, 9.744], [0.013, 8.015, 6.271], [4.725, 5.695, 2.795], [10.695, 6.861, 2.723], [3.868, 7.739, 4.537], [7.724, 8.573, 11.102], [7.344, 6.767, 8.95], [1.317, 9.36, 2.066], [7.771, 1.363, 1.798], [9.465, 5.855, 10.921], [2.336, 7.07, 2.534], [5.689, 2.451, 4.739], [5.932, 3.246, 7.254], [1.545, 6.044, 5.059]], "Ta": [[5.86, 8.786, 0.551], [5.677, 10.954, 7.964], [3.26, 6.166, 4.012], [8.602, 4.641, 7.33], [1.596, 9.229, 6.751], [0.304, 6.03, 6.438], [8.684, 7.347, 10.125], [7.127, 2.254, 3.421], [5.981, 0.765, 0.822], [9.599, 9.435, 5.86], [9.356, 0.921, 8.017], [4.755, 0.658, 4.305], [1.672, 0.374, 4.986], [0.666, 7.695, 1.504], [10.423, 3.316, 5.006], [5.162, 6.156, 9.505], [10.154, 5.142, 1.85], [1.194, 2.884, 8.192], [3.293, 0.494, 10.027], [6.793, 7.516, 6.893], [6.259, 2.831, 9.05], [6.446, 5.782, 2.024]], "Zr": [[2.923, 8.431, 9.424], [4.279, 3.239, 6.164], [11.164, 9.818, 10.389], [9.252, 1.742, 0.297], [0.262, 6.045, 9.82], [6.898, 9.439, 3.661], [3.07, 9.127, 3.071]]}}, "structure_relaxed_by_dft": {"cubic_cell_side_angstrom": 11.145, "positions_angstrom": {"O": [[0.418, 1.829, 4.688], [7.202, 0.996, 8.271], [1.911, 1.562, 9.462], [2.901, 0.152, 3.438], [6.855, 0.307, 4.152], [9.111, 2.904, 6.682], [6.642, 3.836, 2.479], [11.13, 1.498, 7.549], [10.216, 7.899, 9.273], [0.562, 3.901, 6.521], [4.114, 1.241, 0.382], [8.667, 10.928, 6.473], [7.804, 3.994, 8.946], [9.816, 5.183, 5.613], [1.347, 7.746, 10.644], [1.251, 6.311, 8.009], [1.103, 9.418, 8.532], [9.987, 5.59, 8.107], [2.93, 3.249, 7.621], [5.262, 1.39, 2.55], [6.515, 10.241, 1.73], [0.635, 4.034, 9.47], [6.354, 9.215, 7.807], [9.326, 2.028, 9.504], [8.767, 2.67, 4.164], [10.499, 0.258, 0.253], [3.945, 10.265, 8.735], [10.296, 8.504, 0.566], [7.35, 5.669, 6.398], [6.504, 7.77, 2.291], [3.938, 4.86, 5.232], [2.273, 11.079, 6.692], [4.879, 9.928, 3.874], [4.995, 8.105, 10.035], [8.615, 8.112, 6.867], [5.211, 6.532, 7.655], [3.339, 6.33, 9.659], [4.148, 8.889, 1.336], [6.112, 6.164, 0.236], [9.877, 3.392, 1.072], [4.788, 1.428, 8.92], [3.241, 1.724, 5.178], [0.016, 10.518, 5.727], [0.549, 5.668, 0.75], [3.038, 8.233, 7.317], [1.932, 9.487, 4.775], [5.714, 10.521, 10.626], [6.895, 1.954, 10.774], [8.879, 9.265, 4.162], [8.35, 5.694, 2.239], [9.821, 10.566, 8.912], [2.228, 10.192, 10.628], [6.451, 8.114, 5.186], [5.151, 0.205, 6.255], [10.84, 4.21, 3.402], [5.203, 4.218, 9.755], [0.01, 8.003, 6.249], [4.715, 5.686, 2.791], [10.667, 6.85, 2.725], [3.846, 7.725, 4.537], [7.693, 8.614, 11.048], [7.332, 6.757, 8.948], [1.296, 9.356, 2.046], [7.756, 1.325, 1.805], [9.441, 5.834, 10.923], [2.317, 7.049, 2.524], [5.686, 2.448, 4.741], [5.971, 3.282, 7.246], [1.528, 6.034, 5.047]], "Ta": [[5.842, 8.76, 0.542], [5.671, 10.931, 7.96], [3.236, 6.146, 4.006], [8.572, 4.626, 7.336], [1.598, 9.205, 6.723], [0.289, 6.018, 6.434], [8.684, 7.35, 10.136], [7.113, 2.237, 3.416], [5.955, 0.77, 0.819], [9.576, 9.418, 5.85], [9.337, 0.928, 7.97], [4.738, 0.649, 4.3], [1.67, 0.382, 4.97], [0.658, 7.684, 1.495], [10.399, 3.314, 4.999], [5.156, 6.144, 9.488], [10.129, 5.135, 1.841], [1.198, 2.866, 8.17], [3.296, 0.49, 10.009], [6.779, 7.496, 6.887], [6.272, 2.834, 9.043], [6.431, 5.76, 2.024]], "Zr": [[2.921, 8.405, 9.384], [4.304, 3.236, 6.16], [11.141, 9.791, 10.35], [9.218, 1.729, 0.3], [0.272, 6.009, 9.802], [6.893, 9.408, 3.653], [3.065, 9.104, 3.06]]}}, "run_times": ["melt and quench on the learned potential PET-MAD-S 1.6 (with VASP's single points, to correct its pressure), 6 runs (98 to 102 atoms): 5,098 to 7,630 s each on 4 vCPUs (AMD EPYC, Intel Xeon).", "r²SCAN+rVV10 relaxation in VASP, 6 runs (98 to 102 atoms): 489 to 3,289 s each on 16 vCPUs (AMD EPYC, Intel Xeon).", "r²SCAN response to a field in VASP, 4 runs (98 to 102 atoms): 1,272 to 2,618 s each on 16 vCPUs (AMD EPYC, Intel Xeon).", "r²SCAN+rVV10 force constants in VASP, 4 runs (98 to 102 atoms): 349 to 826 s each on 16 vCPUs (AMD EPYC, Intel Xeon).", "r²SCAN+rVV10 elastic constants in VASP, 6 runs (98 to 102 atoms): 988 to 1,439 s each on 16 vCPUs (AMD EPYC, Intel Xeon).", "HSE06 levels in VASP, 4 runs (98 to 102 atoms): 282 to 401 s each on 16 vCPUs (AMD EPYC).", "r²SCAN optical spectrum in VASP, 4 runs (98 to 102 atoms): 492 to 1,250 s each on 16 vCPUs (AMD EPYC, Intel Xeon).", "r²SCAN response to a field in VASP (again, by damped steps, as the Born charges had missed their sum rule) (98 atoms): 3,393 s on 16 vCPUs (AMD EPYC)."]}